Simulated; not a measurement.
{"formula": "NiSb2O6", "space_group": "P321", "property": "Mössbauer parameters", "of": {"nucleus": "121Sb"}, "method": {"name": "r²SCAN", "program": "dft", "known_error": "In our tests its isomer shifts missed 16 measured ones by 0.5 mm/s on average, and its quadrupole couplings missed 83 measured ones of various elements, three of them Sb's, by 10% in the median."}, "notes": ["The parameters are for atoms at rest. Velocities are for the γ ray of 37.13 keV. They are calculated without the U, on the structure and in the magnetic order that r²SCAN+U gave. The coupling is eQVzz, for the ground level's tabulated quadrupole moment Q of −543 mb (Stone, IAEA, INDC(NDS)-0833, 2021). A site's number counts its element's sites in the structure's order.", "The hyperfine field rests on the calculated magnetic order, leaves out its orbital and dipolar parts, and isn't given as a value. At Sb in Pd₂MnSb it was 15% too large (Phys. Rev. C 13, OSTI 7362589).", "The isomer shift is against InSb, from the density at the nucleus by a straight line that is fitted to the measured shifts of 16 sites. In our tests that line put InSb itself at +0.47 mm/s, and not at zero. How well it ranks similar crystals hasn't been tested.", "Spin–orbit coupling is left out, which can move the gradients at and beside Sb. In our tests it moved some heavy elements' by next to nothing, and Bi's in Bi₂Se₃ by over half.", "The gradients are those of the magnetic state, whose order, uneven filling of the orbitals or slight distortion can give a site a gradient or an asymmetry that the structure's symmetry forbids.", "The remaining notes are on the crystal's structure and ground state.", "In our tests on oxides of divalent Mn or Ni, the gap in r²SCAN with a U was mostly too narrow, by up to 1.8 eV.", "r²SCAN+U can choose the wrong magnetic order, or give one to a crystal that really has none."], "caution": "The crystal's structure or ground state is in some doubt; see the notes after the results.", "values": {"sites": {"Sb1": {"isomer_shift_mm_per_s": 8.0, "quadrupole_coupling_mm_per_s": -1.48, "Vzz_1e21_V_per_m2": 3.37, "asymmetry": 0.16, "Vzz_axis": "at right angles to c", "contact_hyperfine_field_T": null}, "Sb2": {"isomer_shift_mm_per_s": 8.02, "quadrupole_coupling_mm_per_s": -1.52, "Vzz_1e21_V_per_m2": 3.47, "asymmetry": 0.4, "Vzz_axis": "at right angles to c", "contact_hyperfine_field_T": null}}, "mean_isomer_shift_mm_per_s": 8.01}, "structure": {"cell": {"a": 8.682, "c": 4.467}, "sites": [["Ni", "1a", 0, 0, 0], ["Ni", "2d", "1/3", "2/3", 0.4962], ["Sb", "3e", 0.3512, 0, 0], ["Sb", "3f", 0.6855, 0, 0.5], ["O", "6g", 0.1047, 0.2274, 0.2372], ["O", "6g", 0.1059, 0.5659, 0.2543], ["O", "6g", 0.2163, 0.439, 0.7389]], "relaxed_in": "r²SCAN+U (U = 2.4 eV on Ni)", "starting_structure": "a calculated one from the Alexandria database"}, "ground_state": {"method": "r²SCAN+U", "program": "dft", "energy_above_hull_meV_per_atom": 60, "magnetic_order": "ferrimagnetic", "kind_of_order_is_decided_in_this_method": false}, "notes_on_the_results": {"notes": ["At Sb1 the calculation gives a contact hyperfine field of −3.3 T, counted as positive along the crystal's net spin moment.", "At Sb2 the calculation gives a contact hyperfine field of +4.0 T, counted as positive along the crystal's net spin moment.", "By Löwdin's projections, Sb1's valence shell holds 1.00 s and 1.73 p electrons, of which the p orbital along the axis of Vzz holds 0.57 electrons, and the two across it 0.58 each on average; Sb2's valence shell holds 1.00 s and 1.74 p electrons, of which the p orbital along the axis of Vzz holds 0.57 electrons, and the two across it 0.59 each on average. These counts move charge from anions to cations, so they compare only between sites with like neighbours, and to about 0.03 electron. In our tests an imbalance of under 0.2 electron followed the gradient poorly. In a few test crystals an s electron was worth about −19 mm/s of shift, and a p electron +1.", "The remaining notes are on the crystal's structure and ground state.", "The crystal lies 60 meV per atom above another structure of this formula, one from the Materials Project in space group P4_2/mnm.", "The magnetic order is undecided, since the lowest states are too close to rank with confidence."]}, "run_times": {"this_property": ["r²SCAN single point (27 atoms, 36 k-points, spin-polarised): 24 s on 4 vCPUs (AMD EPYC).", "r²SCAN single point (27 atoms, 180 k-points, spin-polarised): 50 s on 16 vCPUs (Intel Xeon).", "r²SCAN single point with electric field gradients (27 atoms, 180 k-points, spin-polarised): 47 s on 16 vCPUs (AMD EPYC).", "r²SCAN single point (27 atoms, 180 k-points, spin-polarised): 2.6 min on 16 vCPUs (Intel Xeon).", "Together these used 69 vCPU-minutes."]}}